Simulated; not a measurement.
{"material": "amorphous C₇₆Si₁₃H₁₁ at 2.265 g/cm³", "nominal_atomic_percent": {"C": 76.0, "H": 11.0, "Si": 13.0}, "how_its_cells_were_made": "Learned potentials (NEPs) cooled 6 melts of about 108 atoms (starting temperature 4000 K) at 35 to 140 K/ps, at the stated density. Of several coolings of each, the amorphous one of lowest energy was annealed by the learned potential PET-MAD. The amorphous ones were 5 from NEP89. VASP, in r²SCAN+rVV10 without spin, then relaxed each glass's atoms at 0 K. Springs hindered gas molecules from forming while it was hot. The density is an input. So fast a quench leaves far more dangling bonds than a real film has, and the composition may really crystallise or unmix.", "remarks": ["Some of these results are doubtful; see the notes after them."], "cells": 5, "density": {"method": "It's an input.", "g_per_cm3": 2.27}, "pressure": {"method": "The static pressure at that density, in r²SCAN+rVV10 by our DFT code.", "known_error": "It was within 1.5 GPa of VASP's in 19 films. It depends on the quench, and isn't a prediction of a deposited film's stress.", "gpa": -1.0}, "thermal_conductivity": {"method": "Calculated by the harmonic theory of Allen and Feldman, in r²SCAN+rVV10 without spin, by our plane-wave PAW DFT code. That relaxed each cell's atoms again at its volume, to 0.003 eV/Å, and found its force constants by perturbation theory, at 500 eV and the k-point (¼, ¼, ¼). They were interpolated to 4×4×4 wavevectors. The long-ranged forces of the Born charges are left out in every cell, where the filled and empty levels at that k-point, which may be a defect's, lie within 0.5 eV, and the levels there are smeared by 0.05 eV. A mode's diffusivity sums its couplings to the others by the heat flux, and we gave that sum's delta function a Gaussian's standard deviation of 2.3 meV, which is four spacings of the lower half of the modes. The modes have Bose–Einstein statistics, and the structure is frozen at every temperature. Anharmonicity, the long free paths of sound waves, any electrons' heat and a film's interfaces are left out.", "known_error": "It failed its check, and can read far too low. For 17 films of silicon nitride, silicon and carbon at room temperature, it gave a median 0.7 of the measured value, and 0.4 to 1.0 for eight in ten. It told them apart no better than one constant does. Hydrogenated silicon came out at a third of the measured value, and a bulk diamond-like carbon at under a tenth. Three carbon films read 0.8 to 1.5 at room temperature, and 0.4 to 0.9 at 100 K.", "numerical_tests": "In tests on ten networks' cells, more k-points moved the value at 300 K by 1% or less, and the Born charges' forces by up to 3%. Twice the atoms raised silicon's by 11%. VASP's force constants, with our own sum, agreed within about 1% in one cell.", "cautions": ["Some of these results are doubtful; see the notes after them."], "at_300_k_w_per_m_k": 1.16, "its_standard_error_over_the_cells": 0.03, "by_cell_at_300_k_w_per_m_k": {"1": 1.17, "2": 1.26, "3": 1.2, "4": 1.1, "5": 1.07}, "thermal_diffusivity_at_300_k_mm2_per_s": 0.639, "by_temperature_w_per_m_k": {"100 K": 0.387, "150 K": 0.638, "200 K": 0.852, "250 K": 1.02, "300 K": 1.16, "400 K": 1.35, "500 K": 1.47, "600 K": 1.55}, "notes_on_the_results": {"cautions": ["In every cell, halving or doubling the Gaussian changes the value at 100 K by 13 to 18%."]}}, "minimum_thermal_conductivity": {"method": "Cahill and Pohl's formula, for comparison, with the speeds of sound from Voigt's averages of VASP's r²SCAN+rVV10 elastic constants. For those a learned potential proposed how the ions follow a strain.", "known_error": "For 17 films, the value at 300 K was a median 0.75 of the measured one, and 0.55 to 1.5 for eight in ten. It told them apart no better than one constant does.", "longitudinal_and_transverse_speeds_km_per_s": [10.4, 6.2], "at_300_k_w_per_m_k": 1.7, "at_high_temperature_w_per_m_k": 2.8}, "thermodynamics": {"method": "Our harmonic sums over the same r²SCAN+rVV10 modes of our DFT code, at constant volume.", "known_error": "They weren't checked against measurements. They leave out anharmonicity, expansion, the glass transition and the configurational entropy.", "heat_capacity_j_per_g_k": {"100 K": 0.169, "150 K": 0.331, "200 K": 0.498, "250 K": 0.657, "300 K": 0.803, "400 K": 1.05, "500 K": 1.24, "600 K": 1.37}, "vibrational_entropy_at_300_k_j_per_k_and_mole_of_atoms": 7.15, "zero_point_energy_mev_per_atom": 161.0}, "vibrations": {"method": "Our sums over the same harmonic r²SCAN+rVV10 modes and Allen–Feldman diffusivities of our DFT code, with the cells pooled. A participation ratio is 1 where all atoms share a mode's energy equally.", "known_error": "They weren't checked against measurements. In four cells of various glasses, VASP's wavenumbers agreed within about 5 cm⁻¹ (root mean square). So small a cell describes the lowest band poorly, and overstates a localised mode's participation ratio.", "columns": ["per cent of the modes", "their mean diffusivity in mm²/s", "per cent of the conductivity at 300 K", "their mean participation ratio at Γ"], "by_wavenumber_per_cm": {"0 to 200": [5.5, 1.25, 25.0, 0.29], "200 to 400": [15.2, 0.763, 36.9, 0.33], "400 to 600": [16.7, 0.562, 22.7, 0.4], "600 to 800": [16.3, 0.406, 10.7, 0.39], "800 to 1000": [12.4, 0.271, 3.4, 0.25], "1000 to 1200": [10.4, 0.16, 0.9, 0.2], "1200 to 1400": [11.0, 0.081, 0.3, 0.15], "1400 to 1600": [7.6, 0.04, 0.1, 0.09], "1600 to 1800": [0.9, 0.003, 0.0, 0.03], "1800 to 2000": [0.3, 0.0, 0.0, 0.02], "2000 to 2200": [0.1, 0.0, 0.0, 0.01], "2200 to 2400": [0.1, 0.0, 0.0, 0.01], "2600 to 2800": [0.1, 0.0, 0.0, 0.01], "2800 to 3000": [0.8, 0.002, 0.0, 0.01], "3000 to 3200": [2.3, 0.001, 0.0, 0.01], "3200 to 3400": [0.2, 0.0, 0.0, 0.01]}}, "notes_on_the_results": {"remarks": ["1 of the 6 melts ended with crystallites or stacked layers, and is left out."]}, "run_times": ["r²SCAN+rVV10 relaxation, perturbation theory and Allen–Feldman sums in our DFT code, 5 runs (108 to 109 atoms): 470 to 507 s each on 16 vCPUs (AMD EPYC, Intel Xeon)."]}